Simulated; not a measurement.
{"material": "amorphous SiO₂/largely crystalline HfO₂ with an oxide layer of 75% C and 25% Lu", "family": "dipole layers between amorphous silica and largely crystalline hafnia", "design": {"dopant": "Lu", "codopant": "C", "share": 75}, "added_cations_1e14_per_cm2": {"C": 5.44, "Lu": 1.81}, "method": "Learned potentials made this structure. NEP89 quenched the two films, and PET-MAD relaxed them, and then, with every mass set to 25 u, melted the middle of the stack at 5000 K, held it at 3200 K for 4.5 ps, cooled it to 1400 K in 9 ps and then to 100 K, and relaxed it. r²SCAN at 500 eV (PAW, Γ point, dipole correction) then relaxed it for up to 12 steps, towards 0.12 eV/Å. Atoms tagged 0 stayed where the potentials put them, and those tagged 2 moved as one body. The undoped stacks' and crystalline oxides' values were calculated beforehand in the DFT code, with the same PAW files. A threshold shift is the vacuum step of a blank, which is the same stack with a layer of HfO₂, less this stack's. In trials with C alone, no chain of bonds joined the silica to the hafnia in 12 of 16 cells. The shift of such a cell is that of two separate faces with the oxide between them, and not of a bonded gate stack. About half of the carbon was free CO₂.", "check_against_measurements": "This method missed its check: for six elements, differences between mean shifts were 0.32 V off, where 0.25 was allowed and predicting no change gives 0.44. That supports a large change's direction, and not its size. The other quantities are unchecked. No measured shift was compared for C. No measured shift was compared for Lu.", "limits": "There is no silicon channel, gate metal or fixed charge, and the layer was put at the interface by hand. The potentials have no explicit long-range electrostatics. PET-MAD's energies favour large dipoles more than r²SCAN's do, so it probably exaggerates differences between layers. The slab's free faces can set its gap. The melt's height is fixed by an assumed volume for each oxide, which the added thickness mostly repeats.", "note": "This is one small glass. Its step scatters from glass to glass by 0.6 to 1.2 V, depending on the layer, so only the mean of many is a prediction. A state's shares are as the DFT code divides it among the atoms, and another division would give other shares.", "zero_of_the_shifts": "The blank only adds HfO₂ to HfO₂, which should shift nothing, yet its vacuum step lies 0.26 ± 0.05 V from that of the stack with no layer, for an unknown cause. So the zero of these shifts is unsure by about that much, and those from the blank were mostly more negative than the measured ones.", "threshold_shift_of_all_cells_V": {"mean": -0.466, "standard_error": 0.112, "cells": 119, "mean_from_the_stack_with_no_layer": -0.196}, "r2SCAN": {"vacuum_step_hafnia_less_silica_eV": 0.95, "slab_gap_eV": 2.532, "highest_filled_state_shares": {"Si": 0.0, "O": 0.95, "Hf": 0.05, "C": 0.0, "Lu": 0.0}, "lowest_empty_state_shares": {"Si": 0.07, "O": 0.46, "Hf": 0.0, "C": 0.47, "Lu": 0.0}, "threshold_shift_V": -3.352, "largest_force_left_eV_per_angstrom": 0.488, "dopants": {"C": {"effective_coordination_number": 2.27, "oxygen_bond_angstrom": 1.2, "share_of_its_oxygens_on_Si": 0.14, "share_of_its_oxygens_on_Hf": 0.21}, "Lu": {"effective_coordination_number": 5.23, "oxygen_bond_angstrom": 2.213, "share_of_its_oxygens_on_Si": 0.27, "share_of_its_oxygens_on_Hf": 0.64}}, "Si_O_Si_bridges": 45, "oxygens_on_one_Si": 6, "O_O_bonds": 0}, "structure_from_the_learned_potentials": {"cell_angstrom": [10.5, 10.5, 30.0], "elements": "Si O O O O O Si Si Si O O Si O O O O Si O Si O O Si Si O O O Si O O Si O O Si Si O Si O Si O O Si Si Si O O O O O Si O O O O O O O O O Si O O O Si O Si O Si O O O Si O Hf Hf Hf O O O O O O O O O O O O Hf Hf Hf O O Hf Hf Hf O Hf Hf O Hf Hf O O O O O Hf O O O Hf Hf O Hf O O O Hf O Hf O O O O O O O O Hf O O O O O O Hf Hf Hf O Hf O O O O O O C C C Lu O Lu O O C O C O O O C O O O O O O", "tags": "11100010111010010101100000010100011110001100100101010010101101101001010122221122211221111112112221212121112211112111221221111222221221212221112211111111111111111111111", "positions_angstrom": [[0.492, 5.318, 10.279], [9.408, 5.157, 9.815], [4.809, 9.801, 10.015], [1.648, 9.165, 5.673], [3.771, 7.743, 5.295], [7.476, 1.032, 5.936], [2.716, 1.742, 12.258], [8.667, 5.42, 8.349], [1.458, 5.032, 16.058], [2.086, 0.295, 12.518], [5.33, 3.523, 11.685], [5.131, 8.196, 6.082], [8.768, 7.485, 14.718], [7.151, 5.95, 8.229], [3.136, 3.356, 7.238], [5.065, 3.894, 14.676], [9.757, 3.975, 6.327], [7.495, 8.496, 13.062], [4.71, 3.02, 7.21], [3.456, 1.936, 10.766], [1.557, 4.397, 9.402], [0.182, 9.459, 6.289], [2.316, 7.725, 5.991], [6.136, 0.165, 7.958], [9.752, 8.157, 5.952], [8.655, 4.036, 7.515], [6.038, 0.501, 6.398], [2.049, 9.238, 10.354], [9.465, 2.635, 5.521], [1.668, 4.357, 12.956], [4.958, 1.707, 6.272], [1.26, 6.576, 5.572], [10.224, 6.617, 6.137], [3.65, 8.914, 10.685], [0.013, 5.336, 16.697], [4.976, 2.509, 10.422], [4.139, 4.651, 18.502], [5.891, 5.716, 7.24], [1.317, 1.88, 8.54], [0.708, 3.971, 7.044], [6.164, 0.034, 9.558], [4.508, 3.613, 13.201], [0.189, 0.71, 8.698], [9.818, 6.382, 7.708], [9.835, 8.706, 11.111], [0.458, 9.828, 7.865], [9.933, 0.17, 5.573], [6.172, 1.37, 10.483], [9.016, 1.282, 6.289], [1.503, 2.77, 12.577], [6.062, 6.858, 6.066], [10.115, 0.543, 10.197], [9.345, 1.273, 7.91], [4.539, 5.926, 8.132], [3.795, 7.457, 10.003], [2.402, 7.455, 7.601], [0.923, 6.891, 10.237], [9.585, 5.311, 5.398], [2.535, 9.359, 13.168], [3.267, 4.636, 12.798], [4.741, 8.423, 7.653], [3.861, 8.92, 12.281], [0.937, 8.251, 11.089], [5.104, 2.772, 8.755], [9.019, 10.0, 10.716], [5.697, 9.625, 5.576], [1.774, 3.389, 8.109], [0.657, 5.017, 11.867], [5.662, 4.224, 6.64], [1.37, 8.284, 12.663], [3.788, 7.325, 8.408], [7.597, 9.811, 10.028], [4.424, 4.465, 24.265], [7.925, 9.717, 24.283], [6.174, 1.8, 23.168], [7.924, 0.685, 22.891], [4.976, 8.339, 16.241], [9.361, 9.44, 20.115], [6.176, 8.423, 24.652], [4.426, 3.212, 22.68], [7.928, 8.466, 22.698], [9.509, 10.302, 15.059], [8.184, 4.262, 18.329], [6.172, 5.612, 24.698], [6.171, 0.366, 24.704], [9.915, 0.024, 17.322], [6.091, 1.935, 20.946], [7.872, 3.287, 20.468], [4.631, 8.384, 20.489], [5.988, 0.746, 19.152], [6.164, 7.232, 21.091], [4.424, 0.684, 22.883], [9.87, 5.637, 18.591], [2.657, 0.782, 19.313], [4.424, 9.719, 24.28], [0.924, 0.686, 22.884], [0.924, 4.466, 24.271], [1.011, 3.412, 20.529], [4.427, 8.464, 22.697], [2.658, 5.939, 19.219], [7.923, 4.464, 24.269], [2.693, 9.988, 17.807], [2.674, 0.369, 24.701], [8.417, 6.998, 18.78], [4.206, 7.33, 18.857], [0.881, 7.115, 18.981], [2.676, 7.054, 23.178], [9.671, 3.173, 24.644], [9.776, 1.97, 21.08], [0.87, 1.842, 15.633], [4.501, 3.529, 20.452], [0.726, 8.319, 20.573], [9.677, 8.425, 24.654], [7.927, 8.002, 20.352], [1.199, 10.205, 20.183], [7.984, 1.505, 19.216], [7.925, 5.94, 22.885], [9.674, 1.803, 23.172], [8.831, 3.104, 13.848], [9.676, 7.056, 23.179], [2.676, 5.613, 24.698], [2.675, 7.473, 20.937], [6.503, 9.354, 19.645], [9.681, 7.142, 21.139], [2.648, 2.093, 21.024], [2.676, 3.173, 24.636], [0.92, 3.212, 22.687], [9.676, 0.368, 24.705], [2.674, 1.802, 23.167], [7.924, 3.213, 22.683], [1.177, 4.593, 18.909], [9.674, 5.613, 24.699], [0.926, 5.937, 22.884], [4.279, 2.138, 18.936], [0.925, 8.463, 22.697], [9.865, 0.752, 19.538], [0.924, 9.72, 24.279], [6.175, 7.055, 23.177], [6.173, 3.171, 24.638], [3.942, 9.952, 16.34], [0.926, 1.967, 18.989], [9.614, 4.404, 20.341], [4.426, 5.938, 22.88], [2.674, 8.425, 24.651], [2.795, 4.677, 20.813], [6.619, 5.284, 17.067], [1.951, 2.234, 15.983], [7.728, 0.66, 12.979], [9.75, 10.442, 16.174], [4.783, 6.488, 17.011], [2.2, 3.511, 16.413], [4.523, 3.067, 16.817], [6.541, 3.104, 17.498], [8.615, 0.436, 12.229], [8.392, 4.142, 13.56], [6.285, 4.415, 20.421], [8.128, 7.969, 13.89], [7.944, 5.162, 13.254], [6.905, 0.895, 13.726], [3.077, 1.574, 16.05], [7.098, 4.246, 17.611], [1.244, 4.872, 14.432], [5.387, 0.656, 17.195], [2.653, 5.958, 16.672], [2.821, 9.479, 14.702], [3.918, 2.066, 13.293], [4.255, 10.306, 20.117]]}, "structure_after_r2SCAN": {"cell_angstrom": [10.5, 10.5, 30.0], "elements": "Si O O O O O Si Si Si O O Si O O O O Si O Si O O Si Si O O O Si O O Si O O Si Si O Si O Si O O Si Si Si O O O O O Si O O O O O O O O O Si O O O Si O Si O Si O O O Si O Hf Hf Hf O O O O O O O O O O O O Hf Hf Hf O O Hf Hf Hf O Hf Hf O Hf Hf O O O O O Hf O O O Hf Hf O Hf O O O Hf O Hf O O O O O O O O Hf O O O O O O Hf Hf Hf O Hf O O O O O O C C C Lu O Lu O O C O C O O O C O O O O O O", "tags": "11100010111010010101100000010100011110001100100101010010101101101001010122221122211221111112112221212121112211112111221221111222221221212221112211111111111111111111111", "positions_angstrom": [[0.485, 5.311, 10.201], [9.394, 5.137, 9.79], [4.854, 9.756, 10.002], [1.648, 9.165, 5.673], [3.771, 7.743, 5.295], [7.476, 1.032, 5.936], [2.736, 1.641, 12.164], [8.667, 5.42, 8.349], [1.527, 4.408, 15.812], [2.113, 0.215, 12.513], [5.355, 3.481, 11.594], [5.131, 8.196, 6.082], [8.031, 7.127, 14.914], [7.151, 5.95, 8.229], [3.136, 3.356, 7.238], [5.038, 4.055, 14.452], [9.757, 3.975, 6.327], [7.204, 8.426, 13.17], [4.71, 3.02, 7.21], [3.571, 1.747, 10.723], [1.575, 4.384, 9.381], [0.182, 9.459, 6.289], [2.316, 7.725, 5.991], [6.136, 0.165, 7.958], [9.752, 8.157, 5.952], [8.655, 4.036, 7.515], [6.038, 0.501, 6.398], [2.08, 9.227, 10.242], [9.465, 2.635, 5.521], [1.655, 4.213, 12.696], [4.958, 1.707, 6.272], [1.26, 6.576, 5.572], [10.224, 6.617, 6.137], [3.67, 8.895, 10.65], [0.059, 4.638, 16.371], [5.028, 2.433, 10.383], [4.405, 3.874, 17.865], [5.891, 5.716, 7.24], [1.317, 1.88, 8.54], [0.708, 3.971, 7.044], [6.201, -0.012, 9.546], [4.455, 3.669, 13.029], [0.189, 0.71, 8.698], [9.818, 6.382, 7.708], [9.851, 8.632, 10.895], [0.458, 9.828, 7.865], [9.933, 0.17, 5.573], [6.252, 1.337, 10.44], [9.016, 1.282, 6.289], [1.499, 2.669, 12.173], [6.062, 6.858, 6.066], [10.104, 0.544, 10.191], [9.345, 1.273, 7.91], [4.539, 5.926, 8.132], [3.811, 7.427, 9.995], [2.402, 7.455, 7.601], [0.961, 6.851, 10.058], [9.585, 5.311, 5.398], [2.468, 9.217, 13.072], [3.224, 4.601, 12.457], [4.741, 8.423, 7.653], [3.848, 8.87, 12.235], [0.948, 8.206, 10.911], [5.104, 2.772, 8.755], [9.032, 9.955, 10.672], [5.697, 9.625, 5.576], [1.774, 3.389, 8.109], [0.595, 5.007, 11.769], [5.662, 4.224, 6.64], [1.336, 8.182, 12.473], [3.788, 7.325, 8.408], [7.62, 9.75, 9.971], [4.71, 3.632, 23.634], [8.211, 8.884, 23.653], [6.46, 0.967, 22.538], [8.21, -0.148, 22.26], [5.116, 7.49, 15.438], [9.644, 8.699, 19.601], [6.462, 7.59, 24.022], [4.712, 2.379, 22.05], [8.214, 7.634, 22.067], [9.844, 9.53, 14.501], [8.403, 3.501, 17.845], [6.458, 4.779, 24.067], [6.457, -0.467, 24.074], [10.346, -1.024, 16.762], [6.429, 1.116, 20.352], [8.135, 2.473, 19.863], [4.897, 7.612, 19.831], [6.266, -0.038, 18.597], [6.426, 6.469, 20.471], [4.71, -0.149, 22.252], [10.05, 4.973, 18.294], [2.945, 0.022, 18.647], [4.71, 8.886, 23.65], [1.21, -0.147, 22.253], [1.21, 3.633, 23.64], [1.297, 2.633, 19.928], [4.713, 7.631, 22.066], [2.929, 5.248, 18.62], [8.209, 3.632, 23.638], [3.133, 8.871, 17.495], [2.96, -0.464, 24.07], [8.606, 6.313, 18.196], [4.572, 6.497, 18.214], [1.145, 6.408, 18.401], [2.962, 6.222, 22.547], [9.957, 2.34, 24.013], [10.028, 1.154, 20.453], [0.913, 1.217, 15.363], [4.768, 2.764, 19.931], [1.004, 7.598, 19.97], [9.963, 7.592, 24.023], [8.174, 7.284, 19.791], [1.472, 9.474, 19.52], [8.254, 0.711, 18.543], [8.211, 5.107, 22.254], [9.96, 0.97, 22.542], [8.432, 3.148, 12.822], [9.962, 6.223, 22.548], [2.962, 4.78, 24.068], [2.967, 6.711, 20.292], [6.771, 8.578, 19.01], [9.97, 6.303, 20.454], [2.929, 1.279, 20.385], [2.962, 2.34, 24.005], [1.206, 2.38, 22.056], [9.962, -0.465, 24.074], [2.96, 0.969, 22.536], [8.21, 2.38, 22.053], [1.418, 3.887, 18.381], [9.96, 4.78, 24.068], [1.212, 5.105, 22.254], [4.622, 1.385, 18.42], [1.211, 7.63, 22.066], [10.139, -0.023, 18.913], [1.21, 8.887, 23.649], [6.461, 6.222, 22.546], [6.459, 2.338, 24.007], [4.185, 9.083, 15.942], [1.191, 1.223, 18.377], [9.876, 3.592, 19.864], [4.712, 5.105, 22.249], [2.96, 7.592, 24.02], [3.091, 3.902, 20.203], [7.007, 4.665, 16.535], [1.962, 1.576, 15.838], [7.717, 0.493, 12.937], [10.134, 9.542, 15.618], [5.038, 5.608, 16.264], [2.33, 2.878, 15.948], [4.67, 2.305, 16.481], [6.796, 2.461, 16.76], [8.644, 0.217, 12.241], [8.102, 4.255, 12.689], [6.545, 3.616, 19.889], [7.589, 7.764, 14.059], [7.773, 5.355, 12.542], [6.884, 0.79, 13.644], [2.966, 0.814, 16.283], [7.385, 3.572, 17.024], [1.299, 4.487, 14.198], [5.58, -0.121, 16.619], [2.759, 5.318, 16.336], [2.661, 9.132, 14.597], [3.837, 2.13, 13.264], [4.554, 9.576, 19.564]]}, "run_times": ["melt and quench of 2 cells with the learned potential PET-MAD, 64 runs (167 atoms): 2,391 to 5,762 s each on 4 vCPUs (AMD EPYC, Intel Xeon).", "r²SCAN relaxation, 122 runs (167 atoms): 195 to 1,183 s each on 16 vCPUs (AMD EPYC, Intel Xeon).", "HSE06 single point, 4 runs (167 atoms): 502 to 599 s each on 16 vCPUs (AMD EPYC).", "r²SCAN relaxation (167 atoms): 534 s on 16 vCPUs (AMD EPYC)."]}